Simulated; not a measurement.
{"formula": "Sr3As2F", "space_group": "C2/c", "property": "spin–orbit splittings at the band edges", "method": {"name": "r²SCAN with spin–orbit coupling", "program": "dft", "known_error": "In our tests on 11 semiconductors with no atom heavier than tellurium, r²SCAN's split-off energies were typically 5% under the measured ones (in Carrier and Wei, arXiv:cond-mat/0403409), while its gaps are usually too narrow, and its spin splittings have had only one test against measurement (Sakano et al., arXiv:1205.3005)."}, "notes": ["The bands, and so the gap, were made self-consistent with spin–orbit coupling, with no atom moved.", "The crystal has an inversion, which with time reversal keeps every level twofold, so no band's spins are split.", "Coordinates of k are in the reciprocal axes of the conventional cell.", "The remaining notes are on the crystal's structure and ground state.", "The gap in r²SCAN+rVV10 is typically 20 to 30% too narrow, by our tests."], "structure": {"cell": {"a": 6.372, "b": 14.42, "c": 14.67, "beta": 99.73}, "sites": [["Sr", "4e", 0, -0.0004, 0.25], ["Sr", "4e", 0, 0.6099, 0.25], ["Sr", "8f", 0.181, 0.3146, 0.3735], ["Sr", "8f", 0.2404, 0.0882, 0.0174], ["As", "8f", 0.1535, 0.1972, 0.8199], ["As", "8f", 0.2391, 0.105, 0.425], ["F", "8f", 0.2139, 0.4942, 0.3393]], "relaxed_in": "r²SCAN+rVV10", "starting_structure": "a calculated one from the Alexandria database"}, "values": {"r²SCAN_gap_without_the_coupling_eV": 1.16, "r²SCAN_gap_with_the_coupling_eV": 1.15, "valence_top_at": "Γ", "conduction_bottom_at": "near k = (0.46, 0, −0.46)", "valence_spin_splitting_meV": 0, "valence_spin_splitting_coefficient_α_eV_Å": 0, "conduction_spin_splitting_meV": 0, "conduction_spin_splitting_coefficient_α_eV_Å": 0}, "ground_state": {"method": "r²SCAN+rVV10", "program": "dft", "energy_above_hull_meV_per_atom": 82, "magnetic_order": "none"}, "notes_on_the_results": {"notes": ["Without the coupling, neither edge is a threefold level that lies clear of the other bands, so no split-off energy is given."]}, "run_times": {"this_property": ["r²SCAN single point (24 atoms, 16 k-points): 25 s on 4 vCPUs (Intel Xeon).", "r²SCAN single point (24 atoms, 75 k-points): 21 s on 16 vCPUs (Intel Xeon).", "r²SCAN single point with band energies, 3 runs (24 atoms, 16 k-points): from 8 s (bands at 15 k-points) to 23 s (bands at 33 k-points) on 16 vCPUs, summing to 47 s.", "r²SCAN+SOC single point with band energies (24 atoms, 16 k-points, with a search for the band edges over many further k-points): 33 s on 16 vCPUs (Intel Xeon).", "Together these used 29 vCPU-minutes."]}}